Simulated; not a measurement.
{"formula": "Ir2PdAl8", "space_group": "Immm", "property": "Bader charges", "method": {"name": "r²SCAN, with Bader's analysis of the density", "program": "our DFT code", "known_error": "In our tests on over 100 crystals, our DFT code's and VASP's mean charges of an element differed by 0.01 e in the median, and by about 0.3 e at most, in perchlorates, where our DFT code's match a calculation with all the electrons."}, "notes": ["Sites are numbered by element in the order of the structure's list, and are given only where an element's atoms differ by 0.05 e or more.", "A Bader charge is not an oxidation state: in a salt it's usually smaller, and in an alloy it also counts how the atoms share the space.", "Our own script averages the atoms' charges, and gives any maximum of the density on a bond between two like atoms of a non-metal or metalloid to those atoms.", "Electrons between the atoms, as in an electride, count as an atom's unless the density has a maximum there.", "The values leave out spin–orbit coupling."], "values": {"mean_charges_e": {"Ir": -5.25, "Pd": -2.52, "Al": 1.63}, "charges_of_unlike_sites_e": {"Al1": 1.4, "Al2": 1.48, "Al3": 1.81}, "mean_basin_volumes_Å3": {"Ir": 38.1, "Pd": 26.3, "Al": 7.9}}, "structure": {"cell": {"a": 4.016, "b": 7.141, "c": 11.57}, "sites": [["Ir", "4i", 0, 0, 0.3105], ["Pd", "2a", 0, 0, 0], ["Al", "4h", 0, 0.1919, 0.5], ["Al", "4j", 0.5, 0, 0.1521], ["Al", "8l", 0, 0.2764, 0.1613]], "relaxed_in": "r²SCAN", "starting_structure": "a calculated one from the Alexandria database"}, "ground_state": {"method": "r²SCAN", "program": "our DFT code", "energy_above_hull_meV_per_atom": 107, "magnetic_order": "none"}, "run_times": {"this_property": ["Our DFT code, r²SCAN single point with Bader charges (11 atoms, 540 k-points): 77 s on 4 vCPUs (Intel Xeon)."]}}